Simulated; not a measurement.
{"series": "A free film of a compound in the phase tetragonal (P4₂/nmc) with (101) faces, 6 layers of cations thick, in a 1×2 cell, at its crystal's own lattice, bare, doped with 1 × (2 Y for the host's cation and 1 O vacancy) in the cell", "what_changes": "the compound", "about": "These values are gathered from the members' own records, and the series may have further members that aren't given here. A pair of members is compared in the methods that have both. The methods disagree on it if two put it in opposite orders, each by more than any stated margin, and it's otherwise too close to tell if one is within that margin. Signs are counted likewise. A percentage is null where the mean size is within the margin. Agreement between methods doesn't show that they're right.", "quantities": [{"quantity": "the segregation energy from the middle to the top layer, in eV for each atom of the first-named dopant", "methods_and_checks": ["Single points, in VASP unless another code is named, on r²SCAN+rVV10 structures that the learned potential PET-MAD searched, at 0 K with static nuclei. One-shot HSE06 is HSE06's energy and levels on r²SCAN+rVV10's orbitals, without self-consistency. Each member is in the lowest form that was found to keep its phase and its dopants' depth, and their sites in those needn't be alike. r²SCAN+rVV10's segregation energies, against 4 estimated from annealed surfaces (Y in ZrO2 and Al2O3, Ca in MgO and Mg in Al2O3): 143% off on average (our mark is 50%), and 3 are too large in size; 4 of 4 have the right sign. This missed our marks. Their trends across dopants, and the solution energies, are unchecked. A search with twice the effort, from another seed, found a lower form, by over 0.05 eV a cell, in 3 of 35 of the dopants' depths that keep their phase. The largest gain was 1.05 eV a cell, or 70% of their mean solution energy."], "members": [{"member": "HfO2", "note": "Its record lists doubts.", "r²SCAN+rVV10": -0.891, "r²SCAN": -0.846, "PBEsol": -0.751, "LDA": -0.788, "one-shot HSE06": -0.8}, {"member": "ZrO2", "r²SCAN+rVV10": -0.88, "r²SCAN": -0.854, "PBEsol": -0.772, "LDA": -0.796, "one-shot HSE06": -0.849}, {"member": "Hf0.5Zr0.5O2", "note": "Its record lists doubts.", "r²SCAN+rVV10": -0.863, "r²SCAN": -0.806, "PBEsol": -0.738, "LDA": -0.783, "one-shot HSE06": -0.77}], "agreement": {"margin": 0.03, "all methods": {"on_each_member's_sign": {"agree": 3, "disagree": 0}, "on_each_pair's_order": {"agree": 0, "disagree": 0, "too_close_to_tell": 3}}, "r²SCAN against r²SCAN+rVV10": {"on_each_member's_sign": {"agree": 3, "disagree": 0}, "on_each_pair's_order": {"agree": 0, "disagree": 0, "too_close_to_tell": 3}, "mean_difference": 0.0427, "mean_absolute_difference_as_percent_of_the_mean_size": 4.9, "mean_absolute_difference_in_changes_between_members_as_percent_of_their_mean_size": null}, "PBEsol against r²SCAN+rVV10": {"on_each_member's_sign": {"agree": 3, "disagree": 0}, "on_each_pair's_order": {"agree": 0, "disagree": 0, "too_close_to_tell": 3}, "mean_difference": 0.124, "mean_absolute_difference_as_percent_of_the_mean_size": 14.2, "mean_absolute_difference_in_changes_between_members_as_percent_of_their_mean_size": null}, "LDA against r²SCAN+rVV10": {"on_each_member's_sign": {"agree": 3, "disagree": 0}, "on_each_pair's_order": {"agree": 0, "disagree": 0, "too_close_to_tell": 3}, "mean_difference": 0.089, "mean_absolute_difference_as_percent_of_the_mean_size": 10.1, "mean_absolute_difference_in_changes_between_members_as_percent_of_their_mean_size": null}, "one-shot HSE06 against r²SCAN+rVV10": {"on_each_member's_sign": {"agree": 3, "disagree": 0}, "on_each_pair's_order": {"agree": 0, "disagree": 0, "too_close_to_tell": 3}, "mean_difference": 0.0717, "mean_absolute_difference_as_percent_of_the_mean_size": 8.2, "mean_absolute_difference_in_changes_between_members_as_percent_of_their_mean_size": null}}}, {"quantity": "the segregation energy from the middle to the second layer, in eV for each atom of the first-named dopant", "methods_and_checks": ["Single points, in VASP unless another code is named, on r²SCAN+rVV10 structures that the learned potential PET-MAD searched, at 0 K with static nuclei. One-shot HSE06 is HSE06's energy and levels on r²SCAN+rVV10's orbitals, without self-consistency. Each member is in the lowest form that was found to keep its phase and its dopants' depth, and their sites in those needn't be alike. r²SCAN+rVV10's segregation energies, against 4 estimated from annealed surfaces (Y in ZrO2 and Al2O3, Ca in MgO and Mg in Al2O3): 143% off on average (our mark is 50%), and 3 are too large in size; 4 of 4 have the right sign. This missed our marks. Their trends across dopants, and the solution energies, are unchecked. A search with twice the effort, from another seed, found a lower form, by over 0.05 eV a cell, in 3 of 35 of the dopants' depths that keep their phase. The largest gain was 1.05 eV a cell, or 70% of their mean solution energy."], "members": [{"member": "HfO2", "note": "Its record lists doubts.", "r²SCAN+rVV10": -0.583, "r²SCAN": -0.555, "PBEsol": -0.53, "LDA": -0.576, "one-shot HSE06": -0.53}, {"member": "ZrO2", "r²SCAN+rVV10": -0.605, "r²SCAN": -0.582, "PBEsol": -0.564, "LDA": -0.634, "one-shot HSE06": -0.579}, {"member": "Hf0.5Zr0.5O2", "note": "Its record lists doubts.", "r²SCAN+rVV10": -0.519, "r²SCAN": -0.514, "PBEsol": -0.479, "LDA": -0.463, "one-shot HSE06": -0.498}], "agreement": {"margin": 0.03, "all methods": {"on_each_member's_sign": {"agree": 3, "disagree": 0}, "on_each_pair's_order": {"agree": 2, "disagree": 0, "too_close_to_tell": 1}}, "r²SCAN against r²SCAN+rVV10": {"on_each_member's_sign": {"agree": 3, "disagree": 0}, "on_each_pair's_order": {"agree": 2, "disagree": 0, "too_close_to_tell": 1}, "mean_difference": 0.0187, "mean_absolute_difference_as_percent_of_the_mean_size": 3.3, "mean_absolute_difference_in_changes_between_members_as_percent_of_their_mean_size": 26.7}, "PBEsol against r²SCAN+rVV10": {"on_each_member's_sign": {"agree": 3, "disagree": 0}, "on_each_pair's_order": {"agree": 2, "disagree": 0, "too_close_to_tell": 1}, "mean_difference": 0.0447, "mean_absolute_difference_as_percent_of_the_mean_size": 7.9, "mean_absolute_difference_in_changes_between_members_as_percent_of_their_mean_size": 15.1}, "LDA against r²SCAN+rVV10": {"on_each_member's_sign": {"agree": 3, "disagree": 0}, "on_each_pair's_order": {"agree": 2, "disagree": 0, "too_close_to_tell": 1}, "mean_difference": 0.0113, "mean_absolute_difference_as_percent_of_the_mean_size": 5.4, "mean_absolute_difference_in_changes_between_members_as_percent_of_their_mean_size": 98.8}, "one-shot HSE06 against r²SCAN+rVV10": {"on_each_member's_sign": {"agree": 3, "disagree": 0}, "on_each_pair's_order": {"agree": 2, "disagree": 0, "too_close_to_tell": 1}, "mean_difference": 0.0333, "mean_absolute_difference_as_percent_of_the_mean_size": 5.9, "mean_absolute_difference_in_changes_between_members_as_percent_of_their_mean_size": 37.2}}}, {"quantity": "the segregation energy from the second to the top layer, in eV for each atom of the first-named dopant", "methods_and_checks": ["Single points, in VASP unless another code is named, on r²SCAN+rVV10 structures that the learned potential PET-MAD searched, at 0 K with static nuclei. One-shot HSE06 is HSE06's energy and levels on r²SCAN+rVV10's orbitals, without self-consistency. Each member is in the lowest form that was found to keep its phase and its dopants' depth, and their sites in those needn't be alike. r²SCAN+rVV10's segregation energies, against 4 estimated from annealed surfaces (Y in ZrO2 and Al2O3, Ca in MgO and Mg in Al2O3): 143% off on average (our mark is 50%), and 3 are too large in size; 4 of 4 have the right sign. This missed our marks. Their trends across dopants, and the solution energies, are unchecked. A search with twice the effort, from another seed, found a lower form, by over 0.05 eV a cell, in 3 of 35 of the dopants' depths that keep their phase. The largest gain was 1.05 eV a cell, or 70% of their mean solution energy."], "members": [{"member": "HfO2", "note": "Its record lists doubts.", "r²SCAN+rVV10": -0.308, "r²SCAN": -0.291, "PBEsol": -0.222, "LDA": -0.211, "one-shot HSE06": -0.271}, {"member": "ZrO2", "r²SCAN+rVV10": -0.276, "r²SCAN": -0.272, "PBEsol": -0.208, "LDA": -0.163, "one-shot HSE06": -0.27}, {"member": "Hf0.5Zr0.5O2", "note": "Its record lists doubts.", "r²SCAN+rVV10": -0.344, "r²SCAN": -0.293, "PBEsol": -0.259, "LDA": -0.32, "one-shot HSE06": -0.272}], "agreement": {"margin": 0.03, "all methods": {"on_each_member's_sign": {"agree": 3, "disagree": 0}, "on_each_pair's_order": {"agree": 0, "disagree": 0, "too_close_to_tell": 3}}, "r²SCAN against r²SCAN+rVV10": {"on_each_member's_sign": {"agree": 3, "disagree": 0}, "on_each_pair's_order": {"agree": 0, "disagree": 0, "too_close_to_tell": 3}, "mean_difference": 0.024, "mean_absolute_difference_as_percent_of_the_mean_size": 7.8, "mean_absolute_difference_in_changes_between_members_as_percent_of_their_mean_size": 69.1}, "PBEsol against r²SCAN+rVV10": {"on_each_member's_sign": {"agree": 3, "disagree": 0}, "on_each_pair's_order": {"agree": 2, "disagree": 0, "too_close_to_tell": 1}, "mean_difference": 0.0797, "mean_absolute_difference_as_percent_of_the_mean_size": 25.8, "mean_absolute_difference_in_changes_between_members_as_percent_of_their_mean_size": 26.5}, "LDA against r²SCAN+rVV10": {"on_each_member's_sign": {"agree": 3, "disagree": 0}, "on_each_pair's_order": {"agree": 3, "disagree": 0}, "mean_difference": 0.078, "mean_absolute_difference_as_percent_of_the_mean_size": 25.2, "mean_absolute_difference_in_changes_between_members_as_percent_of_their_mean_size": 130.9}, "one-shot HSE06 against r²SCAN+rVV10": {"on_each_member's_sign": {"agree": 3, "disagree": 0}, "on_each_pair's_order": {"agree": 0, "disagree": 0, "too_close_to_tell": 3}, "mean_difference": 0.0383, "mean_absolute_difference_as_percent_of_the_mean_size": 12.4, "mean_absolute_difference_in_changes_between_members_as_percent_of_their_mean_size": 97.1}}}, {"quantity": "the solution energy in the middle, against the dopants' and the host's own compounds, in eV for each atom of the first-named dopant", "methods_and_checks": ["Single points, in VASP unless another code is named, on r²SCAN+rVV10 structures that the learned potential PET-MAD searched, at 0 K with static nuclei. One-shot HSE06 is HSE06's energy and levels on r²SCAN+rVV10's orbitals, without self-consistency. Each member is in the lowest form that was found to keep its phase and its dopants' depth, and their sites in those needn't be alike. r²SCAN+rVV10's segregation energies, against 4 estimated from annealed surfaces (Y in ZrO2 and Al2O3, Ca in MgO and Mg in Al2O3): 143% off on average (our mark is 50%), and 3 are too large in size; 4 of 4 have the right sign. This missed our marks. Their trends across dopants, and the solution energies, are unchecked. A search with twice the effort, from another seed, found a lower form, by over 0.05 eV a cell, in 3 of 35 of the dopants' depths that keep their phase. The largest gain was 1.05 eV a cell, or 70% of their mean solution energy."], "members": [{"member": "HfO2", "note": "Its record lists doubts.", "r²SCAN+rVV10": -0.173, "r²SCAN": -0.269, "PBEsol": -0.225, "LDA": -0.065, "one-shot HSE06": -0.315}, {"member": "ZrO2", "r²SCAN+rVV10": 0.045, "r²SCAN": 0.017, "PBEsol": -0.001, "LDA": 0.045, "one-shot HSE06": -0.012}, {"member": "Hf0.5Zr0.5O2", "note": "Its record lists doubts.", "r²SCAN+rVV10": -0.166, "r²SCAN": -0.215, "PBEsol": -0.195, "LDA": -0.128, "one-shot HSE06": -0.231}], "agreement": {"margin": 0.03, "all methods": {"on_each_member's_sign": {"agree": 2, "disagree": 0, "too_close_to_tell": 1}, "on_each_pair's_order": {"agree": 2, "disagree": 1}}, "r²SCAN against r²SCAN+rVV10": {"on_each_member's_sign": {"agree": 2, "disagree": 0, "too_close_to_tell": 1}, "on_each_pair's_order": {"agree": 2, "disagree": 0, "too_close_to_tell": 1}, "mean_difference": -0.0577, "mean_absolute_difference_as_percent_of_the_mean_size": 45.1, "mean_absolute_difference_in_changes_between_members_as_percent_of_their_mean_size": 31.2}, "PBEsol against r²SCAN+rVV10": {"on_each_member's_sign": {"agree": 2, "disagree": 0, "too_close_to_tell": 1}, "on_each_pair's_order": {"agree": 2, "disagree": 0, "too_close_to_tell": 1}, "mean_difference": -0.0423, "mean_absolute_difference_as_percent_of_the_mean_size": 33.1, "mean_absolute_difference_in_changes_between_members_as_percent_of_their_mean_size": 10.6}, "LDA against r²SCAN+rVV10": {"on_each_member's_sign": {"agree": 3, "disagree": 0}, "on_each_pair's_order": {"agree": 2, "disagree": 0, "too_close_to_tell": 1}, "mean_difference": 0.0487, "mean_absolute_difference_as_percent_of_the_mean_size": 38.0, "mean_absolute_difference_in_changes_between_members_as_percent_of_their_mean_size": 49.5}, "one-shot HSE06 against r²SCAN+rVV10": {"on_each_member's_sign": {"agree": 2, "disagree": 0, "too_close_to_tell": 1}, "on_each_pair's_order": {"agree": 2, "disagree": 0, "too_close_to_tell": 1}, "mean_difference": -0.088, "mean_absolute_difference_as_percent_of_the_mean_size": 68.8, "mean_absolute_difference_in_changes_between_members_as_percent_of_their_mean_size": 39.0}}}, {"quantity": "the solution energy in the top layer, against the dopants' and the host's own compounds, in eV for each atom of the first-named dopant", "methods_and_checks": ["Single points, in VASP unless another code is named, on r²SCAN+rVV10 structures that the learned potential PET-MAD searched, at 0 K with static nuclei. One-shot HSE06 is HSE06's energy and levels on r²SCAN+rVV10's orbitals, without self-consistency. Each member is in the lowest form that was found to keep its phase and its dopants' depth, and their sites in those needn't be alike. r²SCAN+rVV10's segregation energies, against 4 estimated from annealed surfaces (Y in ZrO2 and Al2O3, Ca in MgO and Mg in Al2O3): 143% off on average (our mark is 50%), and 3 are too large in size; 4 of 4 have the right sign. This missed our marks. Their trends across dopants, and the solution energies, are unchecked. A search with twice the effort, from another seed, found a lower form, by over 0.05 eV a cell, in 3 of 35 of the dopants' depths that keep their phase. The largest gain was 1.05 eV a cell, or 70% of their mean solution energy."], "members": [{"member": "HfO2", "note": "Its record lists doubts.", "r²SCAN+rVV10": -1.064, "r²SCAN": -1.115, "PBEsol": -0.976, "LDA": -0.853, "one-shot HSE06": -1.116}, {"member": "ZrO2", "r²SCAN+rVV10": -0.835, "r²SCAN": -0.837, "PBEsol": -0.773, "LDA": -0.751, "one-shot HSE06": -0.861}, {"member": "Hf0.5Zr0.5O2", "note": "Its record lists doubts.", "r²SCAN+rVV10": -1.029, "r²SCAN": -1.021, "PBEsol": -0.933, "LDA": -0.911, "one-shot HSE06": -1.001}], "agreement": {"margin": 0.03, "all methods": {"on_each_member's_sign": {"agree": 3, "disagree": 0}, "on_each_pair's_order": {"agree": 2, "disagree": 1}}, "r²SCAN against r²SCAN+rVV10": {"on_each_member's_sign": {"agree": 3, "disagree": 0}, "on_each_pair's_order": {"agree": 3, "disagree": 0}, "mean_difference": -0.015, "mean_absolute_difference_as_percent_of_the_mean_size": 2.1, "mean_absolute_difference_in_changes_between_members_as_percent_of_their_mean_size": 25.8}, "PBEsol against r²SCAN+rVV10": {"on_each_member's_sign": {"agree": 3, "disagree": 0}, "on_each_pair's_order": {"agree": 3, "disagree": 0}, "mean_difference": 0.082, "mean_absolute_difference_as_percent_of_the_mean_size": 8.4, "mean_absolute_difference_in_changes_between_members_as_percent_of_their_mean_size": 14.8}, "LDA against r²SCAN+rVV10": {"on_each_member's_sign": {"agree": 3, "disagree": 0}, "on_each_pair's_order": {"agree": 2, "disagree": 1}, "mean_difference": 0.138, "mean_absolute_difference_as_percent_of_the_mean_size": 14.1, "mean_absolute_difference_in_changes_between_members_as_percent_of_their_mean_size": 55.5}, "one-shot HSE06 against r²SCAN+rVV10": {"on_each_member's_sign": {"agree": 3, "disagree": 0}, "on_each_pair's_order": {"agree": 3, "disagree": 0}, "mean_difference": -0.0167, "mean_absolute_difference_as_percent_of_the_mean_size": 3.6, "mean_absolute_difference_in_changes_between_members_as_percent_of_their_mean_size": 34.9}}}, {"quantity": "the change in the top's vacuum level over the bottom's, with the dopants in the top layer, in eV", "methods_and_checks": ["Single points, in VASP unless another code is named, on r²SCAN+rVV10 structures that the learned potential PET-MAD searched, at 0 K with static nuclei. One-shot HSE06 is HSE06's energy and levels on r²SCAN+rVV10's orbitals, without self-consistency. Each member is in the lowest form that was found to keep its phase and its dopants' depth, and their sites in those needn't be alike. It hasn't been checked against measurements. A search with twice the effort, from another seed, found a lower form, by over 0.05 eV a cell, in 3 of 35 of the dopants' depths that keep their phase. The largest gain was 1.05 eV a cell, or 70% of their mean solution energy. A doped film often has several nearly tied forms, and which is lowest can change the vacuum's step by 1 eV, or as much as its whole size."], "members": [{"member": "HfO2", "note": "Its record lists doubts.", "r²SCAN+rVV10": -0.15, "r²SCAN": -0.15, "PBEsol": -0.15, "LDA": -0.15}, {"member": "ZrO2", "r²SCAN+rVV10": -0.4, "r²SCAN": -0.4, "PBEsol": -0.38, "LDA": -0.38}, {"member": "Hf0.5Zr0.5O2", "note": "Its record lists doubts.", "r²SCAN+rVV10": -0.38, "r²SCAN": -0.38, "PBEsol": -0.36, "LDA": -0.37}], "agreement": {"margin": 0.05, "all methods": {"on_each_member's_sign": {"agree": 3, "disagree": 0}, "on_each_pair's_order": {"agree": 2, "disagree": 0, "too_close_to_tell": 1}}, "r²SCAN against r²SCAN+rVV10": {"on_each_member's_sign": {"agree": 3, "disagree": 0}, "on_each_pair's_order": {"agree": 2, "disagree": 0, "too_close_to_tell": 1}, "mean_difference": 0.0, "mean_absolute_difference_as_percent_of_the_mean_size": 0.0, "mean_absolute_difference_in_changes_between_members_as_percent_of_their_mean_size": 0.0}, "PBEsol against r²SCAN+rVV10": {"on_each_member's_sign": {"agree": 3, "disagree": 0}, "on_each_pair's_order": {"agree": 2, "disagree": 0, "too_close_to_tell": 1}, "mean_difference": 0.0133, "mean_absolute_difference_as_percent_of_the_mean_size": 4.3, "mean_absolute_difference_in_changes_between_members_as_percent_of_their_mean_size": 8.0}, "LDA against r²SCAN+rVV10": {"on_each_member's_sign": {"agree": 3, "disagree": 0}, "on_each_pair's_order": {"agree": 2, "disagree": 0, "too_close_to_tell": 1}, "mean_difference": 0.01, "mean_absolute_difference_as_percent_of_the_mean_size": 3.2, "mean_absolute_difference_in_changes_between_members_as_percent_of_their_mean_size": 8.0}}}]}